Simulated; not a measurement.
{"formula": "AgAlTe2", "space_group": "I-42d", "property": "orbital make-up of the electronic states", "method": {"name": "r²SCAN+rVV10, with Löwdin's projections of the states", "program": "our DFT code", "known_error": "In our tests on 61 crystals, our DFT code and VASP agreed within 0.05 eV on a centre and 1 point on a share nine times in ten, but another choice of orbitals often changes a share by 10 to 60% of itself, and typically moves a centre by 0.1 eV, or by 0.3 for an early metal's d and 0.7 for a metal's p."}, "notes": ["Our DFT code projects the states on free atoms' orbitals, made orthogonal by Löwdin's method, and our own script averages over energy, so counts and shares are approximate.", "A shell's centre is the mean energy of the middle 80% of its filled states, over all its element's atoms, and its marks are the means around their 10% and 90% points. Its count includes its share of the bonds, so a formally empty shell has one too.", "Energies are from the valence-band top, and states are counted down to −12 eV, or −17 for Al 3p, Te 5s and Te 5p. A shell may have gaps between its marks, so its centre is a mean and needn't be a level. Weight in a distant band can pull a mark far out, and the centre too.", "The shares of the highest filled and the lowest empty state are means over any states that are degenerate with them. Those within 0.3 eV can differ, since a flatter band nearby can outweigh that state.", "These states are calculated without spin–orbit coupling, which would split Te 5p.", "The remaining notes are on the crystal's structure and ground state.", "r²SCAN+rVV10 puts Cu's and Ag's filled d levels too high, so such a compound's gap is typically 0.6 to 1.1 eV too narrow, and can close.", "With spin–orbit coupling a gap in r²SCAN+rVV10 is usually too narrow, so it needn't be nearer the real one than the gap without."], "caution": "Some of these results are doubtful; see the notes after them.", "structure": {"cell": {"a": 6.346, "c": 12.017}, "sites": [["Ag", "4a", 0, 0, 0], ["Al", "4b", 0, 0, 0.5], ["Te", "8d", 0.2708, 0.25, 0.125]], "relaxed_in": "r²SCAN+rVV10", "starting_structure": "a measured one from the Crystallography Open Database"}, "values": {"filled_shells": {"Ag 4d": {"electrons_per_atom": 9.9, "centre_eV": -3.7, "lower_mark_eV": -4.4, "upper_mark_eV": -2.0}, "Al 3p": {"electrons_per_atom": 1.8, "centre_eV": null, "lower_mark_eV": null, "upper_mark_eV": -1.6}, "Te 5s": {"electrons_per_atom": 1.7, "centre_eV": -11.3, "lower_mark_eV": -11.9, "upper_mark_eV": -7.8}, "Te 5p": {"electrons_per_atom": 4.5, "centre_eV": -2.67, "lower_mark_eV": -5.1, "upper_mark_eV": -0.6}}, "shares_within_0.3_eV_of_the_valence_band_top_percent": {"Te 5p": 78, "Ag 4d": 16, "Al 3p": 2, "the rest": 4}, "shares_within_0.3_eV_of_the_conduction_band_bottom_percent": {"Te 5s": 26, "Te 5p": 13, "Ag 4d": 1, "the rest": 61}, "shares_of_the_highest_filled_state_percent": {"Te 5p": 81, "Ag 4d": 16, "the rest": 3}, "shares_of_the_lowest_empty_state_percent": {"Te 5s": 30, "Te 5p": 5, "the rest": 65}}, "ground_state": {"method": "r²SCAN+rVV10", "program": "our DFT code", "energy_above_hull_meV_per_atom": 0, "magnetic_order": "none"}, "notes_on_the_results": {"notes": ["Part of Al 3p lies far down, among the s bands, which pull its lower mark down to −11.3 eV, and can pull its centre too, which comes out at −4.99 eV, so neither is given as a value.", "The rest of the states lies in shells that aren't named, such as most elements' outer s, or in no orbital, as between the atoms. At the conduction-band bottom it is so large that the named shells are a poor description. Most metals' empty p shells aren't projected on, so their neighbours' counts and shares take in part of that weight."]}, "run_times": {"this_property": ["Our DFT code, r²SCAN+rVV10 single point with density of states (8 atoms, 5×5×5 k-mesh, 10×10×10 k-mesh for the density of states): 20 s on 16 vCPUs (AMD EPYC)."]}}